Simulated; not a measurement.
{"material": "amorphous Sn₇₁Ga₁₆Mg₁₃ oxide", "nominal_atomic_percent": {"Ga": 5.73, "Mg": 4.66, "O": 64.16, "Sn": 25.45}, "how_its_cells_were_made": "The learned potential PET-MAD-S 1.6 cooled 6 melts of about 102 atoms (starting temperature 3100 to 3600 K) at 67 to 79 K/ps, with its pressure corrected to DFT's, to 45% of their starting temperature, and then to 300 K in a few ps. VASP, in r²SCAN+rVV10 without spin, then relaxed each glass's atoms and volume at 0 K. Springs kept the hot anions from pairing. So fast a quench leaves more disorder than a real glass has, and the composition may really crystallise or unmix.", "cell": "Number 4 of 6. One cell's values scatter about the glass's.", "atoms_in_the_cell": {"Ga": 6, "Mg": 5, "O": 66, "Sn": 26}, "structure": {"method": "A learned potential's quench, last relaxed in r²SCAN+rVV10 by our DFT code.", "cubic_cell_side_angstrom": 10.95, "positions_angstrom": {"Ga": [[3.61, 9.69, 6.26], [1.18, 8.7, 1.46], [8.98, 7.76, 8.25], [9.59, 0.65, 9.05], [5.41, 5.66, 1.66], [10.18, 8.91, 10.57]], "Mg": [[3.69, 4.58, 10.29], [0.46, 2.66, 2.73], [4.34, 10.57, 9.9], [9.28, 3.19, 5.18], [7.37, 9.48, 10.36]], "O": [[4.51, 5.98, 9.05], [9.66, 3.46, 7.12], [10.64, 1.85, 4.58], [6.3, 7.0, 0.61], [1.0, 4.28, 8.55], [3.92, 3.56, 8.61], [9.04, 6.7, 1.8], [0.67, 7.56, 10.94], [10.3, 9.18, 1.55], [9.41, 3.56, 2.84], [1.97, 9.36, 7.01], [8.83, 6.07, 7.54], [3.34, 8.82, 9.79], [3.11, 8.24, 5.01], [7.17, 5.01, 9.74], [3.83, 6.6, 0.81], [10.24, 0.76, 7.21], [6.73, 0.6, 6.53], [4.61, 2.51, 6.12], [10.48, 8.66, 8.66], [2.85, 0.85, 9.7], [2.46, 1.81, 3.68], [4.59, 4.07, 0.99], [5.6, 9.85, 0.18], [6.52, 10.79, 3.84], [0.18, 1.7, 9.48], [4.28, 0.75, 1.91], [8.75, 5.16, 4.82], [1.99, 4.95, 0.33], [2.18, 1.73, 6.89], [3.43, 4.92, 6.28], [4.46, 10.58, 7.74], [2.08, 10.3, 1.5], [5.98, 6.0, 6.17], [3.99, 0.1, 5.01], [9.26, 10.4, 3.61], [5.31, 8.77, 6.01], [8.51, 2.26, 9.27], [0.71, 4.84, 2.72], [7.97, 8.39, 6.83], [1.68, 7.54, 2.8], [10.46, 9.15, 5.85], [0.81, 10.04, 10.24], [7.18, 7.67, 4.1], [7.57, 2.45, 4.64], [10.12, 7.42, 3.98], [7.53, 1.32, 1.63], [8.6, 7.83, 10.14], [10.78, 1.26, 1.44], [1.6, 6.75, 8.56], [7.72, 10.67, 8.65], [5.38, 1.39, 9.36], [9.74, 5.15, 10.17], [0.75, 6.46, 5.66], [1.26, 10.14, 4.16], [6.16, 8.49, 8.99], [2.06, 2.44, 1.13], [1.04, 3.77, 5.9], [4.63, 6.22, 3.26], [7.73, 9.51, 1.61], [6.8, 3.58, 7.56], [9.17, 10.59, 10.6], [4.51, 9.22, 2.83], [3.08, 4.2, 3.41], [7.11, 4.78, 1.79], [5.45, 2.68, 3.3]], "Sn": [[8.57, 4.27, 8.56], [1.04, 8.23, 4.91], [3.75, 2.7, 2.15], [0.42, 2.48, 7.57], [2.48, 5.77, 2.22], [8.77, 8.48, 3.01], [7.8, 6.61, 5.79], [7.43, 3.04, 2.72], [1.36, 0.91, 0.07], [6.94, 1.65, 8.25], [4.99, 7.87, 4.24], [6.44, 9.65, 7.37], [5.11, 4.79, 7.5], [0.69, 5.69, 10.07], [8.04, 6.03, 0.22], [9.2, 0.16, 1.67], [10.51, 0.02, 5.2], [2.83, 3.1, 5.23], [9.91, 5.53, 3.22], [1.64, 5.42, 6.99], [1.58, 8.79, 8.83], [3.0, 10.72, 3.27], [5.83, 1.36, 4.88], [5.93, 10.52, 2.01], [4.84, 7.58, 10.23], [3.78, 1.63, 8.09]]}}, "density": {"method": "The volume that VASP's r²SCAN+rVV10 gave after the learned potential's quench.", "known_error": "It was 4% from the measured density (root mean square) in 45 oxide glasses and dense films.", "g_per_cm3": 5.92}, "thermal_conductivity": {"method": "Calculated by the harmonic theory of Allen and Feldman, in r²SCAN+rVV10 without spin, by our plane-wave PAW DFT code. That relaxed the cell's atoms again at its volume, to 0.003 eV/Å, and found its force constants by perturbation theory, at 500 eV and Γ. They were interpolated to 4×4×4 wavevectors, with the long-ranged forces of the Born charges. A mode's diffusivity sums its couplings to the others by the heat flux, and we gave that sum's delta function a Gaussian's standard deviation of 1.1 meV, which is four spacings of the lower half of the modes. The modes have Bose–Einstein statistics, and the structure is frozen at every temperature. Anharmonicity, the long free paths of sound waves, any electrons' heat and a film's interfaces are left out.", "known_error": "It usually reads low, and it failed its check on films. For about 55 bulk oxide glasses at room temperature, it gave a median 0.8 of the measured value, and 0.65 to 1.1 for eight in ten. About a quarter of those were measured as diffusivities, which we multiplied by our own heat capacities. For 19 oxide and nitride films the median was 0.8 too, but that range was 0.5 to 1.6, and it predicted the changes between one laboratory's films no better than assuming none. In–Zn and In–Ga–Zn oxides read 0.45 to 0.75, and no oxide of Hf or Zr could be checked. Other temperatures are nearly unchecked, and the cold values can be much lower still, as Si₃N₄'s was at 100 K.", "at_300_k_w_per_m_k": 0.81, "along_x_y_and_z_at_300_k_w_per_m_k": [0.82, 0.817, 0.792], "by_temperature_w_per_m_k": {"100 K": 0.434, "150 K": 0.581, "200 K": 0.685, "250 K": 0.758, "300 K": 0.81, "400 K": 0.874, "500 K": 0.91, "600 K": 0.931}}, "dielectric_response": {"method": "Perturbation theory in r²SCAN+rVV10 by our DFT code, on a shifted 2×2×2 mesh, with the ions' part from the harmonic modes at Γ. One soft mode can dominate that part in a cell.", "known_error": "These weren't themselves checked against measurements. In 356 oxide cells both constants were a median 2% above those of a method in VASP, whose static constant erred by about 25% against measured oxides. That one was 1.6 to 1.8 times too high for five of nine films with much La or Zr, and only 0.4 to 0.6 of the four highest measured constants, those of Nb₂O₅, SrTa₂O₆, LaLuO₃ and a bismuth borate.", "electronic_dielectric_constant": 3.99, "static_dielectric_constant": 14.6, "mean_born_charges_e": {"Ga": 2.99, "Mg": 2.15, "O": -2.02, "Sn": 4.03}}, "run_times": ["r²SCAN+rVV10 relaxation, perturbation theory with a field and Allen–Feldman sums in our DFT code (103 atoms): 777 s on 16 vCPUs (AMD EPYC)."]}